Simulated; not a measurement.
{"series": "A radical breaks one of a surface atom's bonds (the etchant: H; the surface: amorphous Si₃N₄ with 4.3 F and 4.3 NH per nm²; the site: 1; the atom's end groups at first: F; the atom that the radical attacks: its neighbour; the kind of bond: one to the solid; the earlier steps' gas: HF)", "what_changes": "the number of earlier steps on that atom", "about": "These values are gathered from the members' own records, and the series may have further members that aren't given here. A pair of members is compared in the methods that have both. The methods disagree on it if two put it in opposite orders, each by more than any stated margin, and it's otherwise too close to tell if one is within that margin. Signs are counted likewise. A percentage is null where the mean size is within the margin. Agreement between methods doesn't show that they're right.", "quantities": [{"quantity": "the barrier from the lowest earlier minimum on the surface to the saddle, in eV"}, {"quantity": "the largest rise on the whole way from the reactants to the products, any desorption included, in eV"}, {"quantity": "the saddle's energy from the gas, in eV"}, {"quantity": "the adsorption energy, in eV", "methods_and_checks": ["Plane-wave PAW DFT on slabs in VASP 6.6.1, with no zero-point terms. A learned potential proposed the structures, r²SCAN+rVV10 converged them, and any other method is a single point on those. For five abstractions of H from silanes and germane by H or Br atoms in the gas, whose measured activation energies are 0.03 to 0.22 eV, r²SCAN+rVV10 and HSE06-D3(BJ) gave no barrier, and CCSD(T) on r²SCAN+rVV10's paths was 67% too low, so all missed our mark. The highest step of one atom's removal didn't predict the measured activation energies of eight whole etches of Si and SiO₂, and missed our mark. Three of those, all by halogens or their atoms, had a stage for which no path to a stable product was found, and the other five were off by 0.8 eV on average (about 80%). These checks, and any counts of repeated searches, are from calculations in our DFT code, another code. The quickest 26 of 28 steps that were searched afresh in both codes had the same sort of outcome, though in one a search found only a part of the path. Their r²SCAN+rVV10 barriers and other energies differed by a mean 0.018 eV (under 2%), and by at most 0.05 eV but for two reaction energies (0.13 and 0.28 eV), whose searches probably found different products. The other 2 weren't compared. RPBE has no dispersion term, so can put a state that dispersion binds, as it does a large adsorbed molecule, far too high. The methods' agreement is therefore also counted without it."]}, {"quantity": "the reaction energy, in eV", "methods_and_checks": ["Plane-wave PAW DFT on slabs in VASP 6.6.1, with no zero-point terms. A learned potential proposed the structures, r²SCAN+rVV10 converged them, and any other method is a single point on those. For five abstractions of H from silanes and germane by H or Br atoms in the gas, whose measured activation energies are 0.03 to 0.22 eV, r²SCAN+rVV10 and HSE06-D3(BJ) gave no barrier, and CCSD(T) on r²SCAN+rVV10's paths was 67% too low, so all missed our mark. The highest step of one atom's removal didn't predict the measured activation energies of eight whole etches of Si and SiO₂, and missed our mark. Three of those, all by halogens or their atoms, had a stage for which no path to a stable product was found, and the other five were off by 0.8 eV on average (about 80%). These checks, and any counts of repeated searches, are from calculations in our DFT code, another code. The quickest 26 of 28 steps that were searched afresh in both codes had the same sort of outcome, though in one a search found only a part of the path. Their r²SCAN+rVV10 barriers and other energies differed by a mean 0.018 eV (under 2%), and by at most 0.05 eV but for two reaction energies (0.13 and 0.28 eV), whose searches probably found different products. The other 2 weren't compared. RPBE has no dispersion term, so can put a state that dispersion binds, as it does a large adsorbed molecule, far too high. The methods' agreement is therefore also counted without it."], "agreement": {"margin": 0.03, "all methods but RPBE": {"on_each_pair's_order": {"agree": 3, "disagree": 0}}, "all methods": {"on_each_pair's_order": {"agree": 3, "disagree": 0}}, "HSE06-D3(BJ) against r²SCAN+rVV10": {"on_each_pair's_order": {"agree": 3, "disagree": 0}, "mean_difference": 0.0667, "mean_absolute_difference_as_percent_of_the_mean_size": 9.6}, "rev-vdW-DF2 against r²SCAN+rVV10": {"on_each_pair's_order": {"agree": 3, "disagree": 0}, "mean_difference": -0.15, "mean_absolute_difference_as_percent_of_the_mean_size": 21.6}, "RPBE against r²SCAN+rVV10": {"on_each_pair's_order": {"agree": 3, "disagree": 0}, "mean_difference": -0.277, "mean_absolute_difference_as_percent_of_the_mean_size": 45.7}}}]}